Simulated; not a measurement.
{"formula": "Sc6Ge2SbS3", "space_group": "C2/m", "property": "electric field gradients and quadrupole couplings", "method": {"name": "r²SCAN", "program": "dft", "known_error": "In our tests on 74 crystals, 83 quadrupole couplings of various elements lay typically 10% from the measured ones, and within 25% four times in five, though small ones can be far off."}, "notes": ["The gradients are for atoms at rest. Vzz is the tensor's principal value of largest size. A coupling is the size of eQVzz/h, for the isotope's tabulated quadrupole moment Q (Stone, IAEA, INDC(NDS)-0833, 2021). A site's number counts its element's sites in the structure's order.", "Spin–orbit coupling is left out, which can move the gradients at and beside Sb. In our tests it moved some heavy elements' by next to nothing, and Bi's in Bi₂Se₃ by over half."], "caution": "Some of these results are doubtful; see the notes after them.", "values": {"sites": {"Sc1": {"Vzz_1e21_V_per_m2": 0.4, "asymmetry": 0.03, "isotope": "45Sc", "quadrupole_coupling_size_MHz": 2.13, "highest_NQR_line_MHz": 0.456}, "Sc2": {"Vzz_1e21_V_per_m2": 0.33, "asymmetry": 0.01, "isotope": "45Sc", "quadrupole_coupling_size_MHz": 1.74, "highest_NQR_line_MHz": 0.374}, "Sc3": {"Vzz_1e21_V_per_m2": 0.15, "asymmetry": 0.99, "isotope": "45Sc", "quadrupole_coupling_size_MHz": 0.798, "highest_NQR_line_MHz": 0.153}, "Ge": {"Vzz_1e21_V_per_m2": -1.35, "asymmetry": 0.28, "isotope": "73Ge", "quadrupole_coupling_size_MHz": 6.39, "highest_NQR_line_MHz": 1.06}, "Sb": {"Vzz_1e21_V_per_m2": 1.96, "asymmetry": 0.69, "Vzz_axis": "along b", "isotope": "121Sb", "quadrupole_coupling_size_MHz": 25.7, "highest_NQR_line_MHz": 7.16}, "S1": {"Vzz_1e21_V_per_m2": -1.56, "asymmetry": 0.08, "isotope": "33S", "quadrupole_coupling_size_MHz": 2.61, "highest_NQR_line_MHz": 1.31}, "S2": {"Vzz_1e21_V_per_m2": -1.46, "asymmetry": 0.08, "isotope": "33S", "quadrupole_coupling_size_MHz": 2.45, "highest_NQR_line_MHz": 1.23}}}, "structure": {"cell": {"a": 16.804, "b": 3.839, "c": 7.734, "beta": 103.56}, "sites": [["Sc", "4i", 0.1685, 0, 0.5826], ["Sc", "4i", 0.1735, 0, 0.0928], ["Sc", "4i", 0.4978, 0, 0.7315], ["Ge", "4i", 0.3332, 0, 0.6656], ["Sb", "2a", 0, 0, 0], ["S", "2c", 0, 0, 0.5], ["S", "4i", 0.3345, 0, 0.1668]], "relaxed_in": "r²SCAN", "starting_structure": "a calculated one from the Alexandria database"}, "ground_state": {"method": "r²SCAN", "program": "dft", "energy_above_hull_meV_per_atom": 48, "magnetic_order": "none"}, "notes_on_the_results": {"notes": ["By Löwdin's projections, Sb's p orbital along the axis of Vzz holds 1.32 electrons, and the two across it 1.35 each on average. These counts move charge from anions to cations, so they compare only between sites with like neighbours, and to about 0.03 electron. In our tests an imbalance of under 0.2 electron followed the gradient poorly.", "At Sc1, Sc2, Sc3, Ge, S1 and S2, a coarser mesh of k-points may change the gradient by up to a quarter, or by 0.04 × 10²¹ V/m² where it is small.", "Where the asymmetry is near 1, Vzz's sign and axis say little."]}, "run_times": {"this_property": ["r²SCAN single point with electric field gradients, 2 runs (12 atoms): 12 s (392 k-points) and 24 s (972 k-points) on 16 vCPUs (AMD EPYC).", "r²SCAN single point (12 atoms, 392 k-points): 16 s on 16 vCPUs (AMD EPYC).", "Together these used 14 vCPU-minutes."]}}